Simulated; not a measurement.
{"formula": "KNaSi2O5", "space_group": "P2_1/c", "property": "infrared spectrum", "method": {"name": "r²SCAN, from the harmonic vibrations at Γ and the Born charges", "program": "dft", "known_error": "In our tests of r²SCAN on 200 measured infrared and Raman lines of 41 crystals, half of the frequencies were within 1.6% and nine in ten within 7%, soft ones worst, but no intensity was compared with a measurement."}, "notes": ["By symmetry, the optical modes are 27Ag + 27Bg, seen in Raman spectra alone; and 26Au + 25Bu, seen in infrared spectra alone.", "Only a few kinds of bond are examined in naming a mode's motion, so it may also stretch others.", "The lines are at their harmonic, transverse frequencies. Stability away from Γ wasn't calculated. Intensities are areas, averaged over directions and for a mole of the formula as it's written. A relative one has the largest as 100, and is null where symmetry forbids the line. Brackets give the direction of the field that is absorbed. Only the main shares of the kinetic energy are given.", "The remaining notes are on the crystal's structure and ground state.", "The gap in r²SCAN is typically 20 to 30% too narrow, by our tests."], "structure": {"cell": {"a": 4.842, "b": 13.576, "c": 7.419, "beta": 91.31}, "sites": [["K", "4e", 0.2001, 0.2009, 0.2868], ["Na", "4e", 0.277, 0.5939, 0.9749], ["Si", "4e", 0.1951, 0.0488, 0.7824], ["Si", "4e", 0.2983, 0.6305, 0.5138], ["O", "4e", 0.1297, 0.5694, 0.6683], ["O", "4e", 0.2197, 0.7416, 0.4913], ["O", "4e", 0.2495, 0.0743, 0.5793], ["O", "4e", 0.2518, 0.5695, 0.3213], ["O", "4e", 0.3731, 0.1146, 0.9305]], "relaxed_in": "r²SCAN", "starting_structure": "a measured one from the Crystallography Open Database"}, "values": {"infrared_active_lines": 51, "strongest_line_cm-1": 961, "its_intensity_km_per_mol": 1089, "total_intensity_km_per_mol": 4951, "highest_polar_longitudinal_frequency_cm-1": 1163, "lines": [{"frequency_cm-1": 52, "symmetry": "Au (∥ b)", "relative_intensity": 0, "raman_active": false, "kinetic_energy": "O 43%, Si 31%"}, {"frequency_cm-1": 67, "symmetry": "Au (∥ b)", "relative_intensity": 0, "raman_active": false, "kinetic_energy": "O 43%, Si 32%"}, {"frequency_cm-1": 80, "symmetry": "Ag", "relative_intensity": null, "raman_active": true, "kinetic_energy": "K 58%, O 26%"}, {"frequency_cm-1": 86, "symmetry": "Ag", "relative_intensity": null, "raman_active": true, "kinetic_energy": "K 76%, O 16%"}, {"frequency_cm-1": 90, "symmetry": "Bu (⊥ b)", "relative_intensity": 2, "raman_active": false, "kinetic_energy": "K 64%, O 21%"}, {"frequency_cm-1": 90, "symmetry": "Bg", "relative_intensity": null, "raman_active": true, "kinetic_energy": "K 66%, O 22%"}, {"frequency_cm-1": 99, "symmetry": "Ag", "relative_intensity": null, "raman_active": true, "kinetic_energy": "K 57%, O 37%"}, {"frequency_cm-1": 101, "symmetry": "Au (∥ b)", "relative_intensity": 0, "raman_active": false, "kinetic_energy": "K 74%, O 17%"}, {"frequency_cm-1": 107, "symmetry": "Ag", "relative_intensity": null, "raman_active": true, "kinetic_energy": "O 42%, K 39%, Si 15%"}, {"frequency_cm-1": 108, "symmetry": "Bg", "relative_intensity": null, "raman_active": true, "kinetic_energy": "O 58%, K 30%"}, {"frequency_cm-1": 110, "symmetry": "Bg", "relative_intensity": null, "raman_active": true, "kinetic_energy": "K 46%, O 43%"}, {"frequency_cm-1": 113, "symmetry": "Bu (⊥ b)", "relative_intensity": 3, "raman_active": false, "kinetic_energy": "K 68%, O 20%"}, {"frequency_cm-1": 114, "symmetry": "Bu (⊥ b)", "relative_intensity": 4, "raman_active": false, "kinetic_energy": "K 50%, O 30%, Si 17%"}, {"frequency_cm-1": 127, "symmetry": "Bg", "relative_intensity": null, "raman_active": true, "kinetic_energy": "K 56%, O 31%"}, {"frequency_cm-1": 128, "symmetry": "Au (∥ b)", "relative_intensity": 2, "raman_active": false, "kinetic_energy": "K 77%"}, {"frequency_cm-1": 133, "symmetry": "Bu (⊥ b)", "relative_intensity": 1, "raman_active": false, "kinetic_energy": "K 57%, O 26%"}, {"frequency_cm-1": 136, "symmetry": "Au (∥ b)", "relative_intensity": 3, "raman_active": false, "kinetic_energy": "K 73%, O 15%"}, {"frequency_cm-1": 140, "symmetry": "Ag", "relative_intensity": null, "raman_active": true, "kinetic_energy": "O 54%, K 30%"}, {"frequency_cm-1": 142, "symmetry": "Bg", "relative_intensity": null, "raman_active": true, "kinetic_energy": "O 57%, Si 26%"}, {"frequency_cm-1": 147, "symmetry": "Ag", "relative_intensity": null, "raman_active": true, "kinetic_energy": "O 66%, Si 21%"}, {"frequency_cm-1": 152, "symmetry": "Bu (⊥ b)", "relative_intensity": 3, "raman_active": false, "kinetic_energy": "O 65%"}, {"frequency_cm-1": 156, "symmetry": "Bg", "relative_intensity": null, "raman_active": true, "kinetic_energy": "K 68%, O 21%"}, {"frequency_cm-1": 163, "symmetry": "Bg", "relative_intensity": null, "raman_active": true, "kinetic_energy": "O 48%, Na 22%, Si 15%"}, {"frequency_cm-1": 164, "symmetry": "Ag", "relative_intensity": null, "raman_active": true, "kinetic_energy": "O 41%, Na 32%, K 16%"}, {"frequency_cm-1": 165, "symmetry": "Au (∥ b)", "relative_intensity": 0, "raman_active": false, "kinetic_energy": "O 55%, Na 30%"}, {"frequency_cm-1": 177, "symmetry": "Au (∥ b)", "relative_intensity": 0, "raman_active": false, "kinetic_energy": "O 52%, Na 29%"}, {"frequency_cm-1": 180, "symmetry": "Ag", "relative_intensity": null, "raman_active": true, "kinetic_energy": "Na 50%, O 38%"}, {"frequency_cm-1": 185, "symmetry": "Bu (⊥ b)", "relative_intensity": 4, "raman_active": false, "kinetic_energy": "Na 73%, O 20%"}, {"frequency_cm-1": 187, "symmetry": "Bg", "relative_intensity": null, "raman_active": true, "kinetic_energy": "Na 75%, O 19%"}, {"frequency_cm-1": 192, "symmetry": "Ag", "relative_intensity": null, "raman_active": true, "kinetic_energy": "Na 54%, O 33%"}, {"frequency_cm-1": 199, "symmetry": "Bu (⊥ b)", "relative_intensity": 2, "raman_active": false, "kinetic_energy": "Na 63%, O 34%"}, {"frequency_cm-1": 207, "symmetry": "Bg", "relative_intensity": null, "raman_active": true, "kinetic_energy": "Na 58%, O 32%"}, {"frequency_cm-1": 208, "symmetry": "Au (∥ b)", "relative_intensity": 0, "raman_active": false, "kinetic_energy": "Na 72%, O 23%"}, {"frequency_cm-1": 214, "symmetry": "Bg", "relative_intensity": null, "raman_active": true, "kinetic_energy": "O 46%, Na 43%"}, {"frequency_cm-1": 217, "symmetry": "Ag", "relative_intensity": null, "raman_active": true, "kinetic_energy": "Na 54%, O 35%"}, {"frequency_cm-1": 217, "symmetry": "Bu (⊥ b)", "relative_intensity": 8, "raman_active": false, "kinetic_energy": "Na 53%, O 40%"}, {"frequency_cm-1": 221, "symmetry": "Au (∥ b)", "relative_intensity": 1, "raman_active": false, "kinetic_energy": "Na 47%, O 43%"}, {"frequency_cm-1": 221, "symmetry": "Ag", "relative_intensity": null, "raman_active": true, "kinetic_energy": "Na 51%, O 41%"}, {"frequency_cm-1": 226, "symmetry": "Bu (⊥ b)", "relative_intensity": 2, "raman_active": false, "kinetic_energy": "O 58%, Na 37%"}, {"frequency_cm-1": 236, "symmetry": "Au (∥ b)", "relative_intensity": 5, "raman_active": false, "kinetic_energy": "Na 61%, O 34%"}, {"frequency_cm-1": 239, "symmetry": "Bg", "relative_intensity": null, "raman_active": true, "kinetic_energy": "O 45%, Na 41%"}, {"frequency_cm-1": 264, "symmetry": "Bu (⊥ b)", "relative_intensity": 5, "raman_active": false, "kinetic_energy": "O 86%"}, {"frequency_cm-1": 266, "symmetry": "Bg", "relative_intensity": null, "raman_active": true, "kinetic_energy": "O 49%, Si 28%, Na 21%"}, {"frequency_cm-1": 267, "symmetry": "Au (∥ b)", "relative_intensity": 0, "raman_active": false, "kinetic_energy": "O 93%"}, {"frequency_cm-1": 277, "symmetry": "Ag", "relative_intensity": null, "raman_active": true, "kinetic_energy": "O 59%, Na 25%, Si 16%"}, {"frequency_cm-1": 284, "symmetry": "Bg", "relative_intensity": null, "raman_active": true, "kinetic_energy": "O 79%, Si 17%"}, {"frequency_cm-1": 292, "symmetry": "Ag", "relative_intensity": null, "raman_active": true, "kinetic_energy": "O 68%, Si 24%"}, {"frequency_cm-1": 294, "symmetry": "Bu (⊥ b)", "relative_intensity": 2, "raman_active": false, "kinetic_energy": "O 84%"}, {"frequency_cm-1": 301, "symmetry": "Au (∥ b)", "relative_intensity": 2, "raman_active": false, "kinetic_energy": "O 92%"}, {"frequency_cm-1": 311, "symmetry": "Ag", "relative_intensity": null, "raman_active": true, "kinetic_energy": "O 82%"}, {"frequency_cm-1": 330, "symmetry": "Bg", "relative_intensity": null, "raman_active": true, "kinetic_energy": "O 82%"}, {"frequency_cm-1": 334, "symmetry": "Au (∥ b)", "relative_intensity": 0, "raman_active": false, "kinetic_energy": "O 96%"}, {"frequency_cm-1": 337, "symmetry": "Bu (⊥ b)", "relative_intensity": 1, "raman_active": false, "kinetic_energy": "O 97%"}, {"frequency_cm-1": 341, "symmetry": "Bu (⊥ b)", "relative_intensity": 1, "raman_active": false, "kinetic_energy": "O 96%"}, {"frequency_cm-1": 346, "symmetry": "Au (∥ b)", "relative_intensity": 0, "raman_active": false, "kinetic_energy": "O 97%"}, {"frequency_cm-1": 372, "symmetry": "Ag", "relative_intensity": null, "raman_active": true, "kinetic_energy": "O 87%"}, {"frequency_cm-1": 375, "symmetry": "Bg", "relative_intensity": null, "raman_active": true, "kinetic_energy": "O 93%"}, {"frequency_cm-1": 396, "symmetry": "Ag", "relative_intensity": null, "raman_active": true, "kinetic_energy": "O 70%, Si 30%"}, {"frequency_cm-1": 398, "symmetry": "Bg", "relative_intensity": null, "raman_active": true, "kinetic_energy": "O 65%, Si 34%"}, {"frequency_cm-1": 414, "symmetry": "Ag", "relative_intensity": null, "raman_active": true, "kinetic_energy": "O 61%, Si 39%"}, {"frequency_cm-1": 419, "symmetry": "Bg", "relative_intensity": null, "raman_active": true, "kinetic_energy": "O 62%, Si 37%"}, {"frequency_cm-1": 435, "symmetry": "Bu (⊥ b)", "relative_intensity": 2, "raman_active": false, "kinetic_energy": "O 64%, Si 36%"}, {"frequency_cm-1": 436, "symmetry": "Au (∥ b)", "relative_intensity": 0, "raman_active": false, "kinetic_energy": "O 63%, Si 36%"}, {"frequency_cm-1": 444, "symmetry": "Au (∥ b)", "relative_intensity": 6, "raman_active": false, "kinetic_energy": "O 63%, Si 36%"}, {"frequency_cm-1": 452, "symmetry": "Bu (⊥ b)", "relative_intensity": 21, "raman_active": false, "kinetic_energy": "O 56%, Si 43%"}, {"frequency_cm-1": 483, "symmetry": "Au (∥ b)", "relative_intensity": 7, "raman_active": false, "kinetic_energy": "O 66%, Si 33%"}, {"frequency_cm-1": 487, "symmetry": "Bu (⊥ b)", "relative_intensity": 10, "raman_active": false, "kinetic_energy": "O 76%, Si 23%"}, {"frequency_cm-1": 491, "symmetry": "Au (∥ b)", "relative_intensity": 0, "raman_active": false, "kinetic_energy": "O 72%, Si 27%"}, {"frequency_cm-1": 497, "symmetry": "Bu (⊥ b)", "relative_intensity": 9, "raman_active": false, "kinetic_energy": "O 70%, Si 28%"}, {"frequency_cm-1": 518, "symmetry": "Ag", "relative_intensity": null, "raman_active": true, "kinetic_energy": "O 73%, Si 27%"}, {"frequency_cm-1": 520, "symmetry": "Bg", "relative_intensity": null, "raman_active": true, "kinetic_energy": "O 73%, Si 26%"}, {"frequency_cm-1": 528, "symmetry": "Bg", "relative_intensity": null, "raman_active": true, "kinetic_energy": "O 73%, Si 27%"}, {"frequency_cm-1": 531, "symmetry": "Ag", "relative_intensity": null, "raman_active": true, "kinetic_energy": "O 73%, Si 27%"}, {"frequency_cm-1": 543, "symmetry": "Ag", "relative_intensity": null, "raman_active": true, "kinetic_energy": "O 80%, Si 20%"}, {"frequency_cm-1": 545, "symmetry": "Bg", "relative_intensity": null, "raman_active": true, "kinetic_energy": "O 81%, Si 19%"}, {"frequency_cm-1": 591, "symmetry": "Au (∥ b)", "relative_intensity": 5, "raman_active": false, "kinetic_energy": "Si 51%, O 48%"}, {"frequency_cm-1": 594, "symmetry": "Bu (⊥ b)", "relative_intensity": 15, "raman_active": false, "kinetic_energy": "Si 51%, O 49%"}, {"frequency_cm-1": 683, "symmetry": "Au (∥ b)", "relative_intensity": 4, "raman_active": false, "kinetic_energy": "Si 59%, O 41%"}, {"frequency_cm-1": 687, "symmetry": "Bu (⊥ b)", "relative_intensity": 9, "raman_active": false, "kinetic_energy": "Si 59%, O 40%"}, {"frequency_cm-1": 745, "symmetry": "Bg", "relative_intensity": null, "raman_active": true, "kinetic_energy": "Si 75%, O 25%", "motion": "stretches Si–O"}, {"frequency_cm-1": 745, "symmetry": "Ag", "relative_intensity": null, "raman_active": true, "kinetic_energy": "Si 75%, O 25%", "motion": "stretches Si–O"}, {"frequency_cm-1": 756, "symmetry": "Au (∥ b)", "relative_intensity": 6, "raman_active": false, "kinetic_energy": "Si 69%, O 31%", "motion": "stretches Si–O"}, {"frequency_cm-1": 762, "symmetry": "Bu (⊥ b)", "relative_intensity": 14, "raman_active": false, "kinetic_energy": "Si 66%, O 34%", "motion": "stretches Si–O"}, {"frequency_cm-1": 763, "symmetry": "Ag", "relative_intensity": null, "raman_active": true, "kinetic_energy": "Si 74%, O 26%", "motion": "stretches Si–O"}, {"frequency_cm-1": 770, "symmetry": "Bg", "relative_intensity": null, "raman_active": true, "kinetic_energy": "Si 73%, O 27%", "motion": "stretches Si–O"}, {"frequency_cm-1": 933, "symmetry": "Ag", "relative_intensity": null, "raman_active": true, "kinetic_energy": "O 79%, Si 21%", "motion": "stretches Si–O"}, {"frequency_cm-1": 933, "symmetry": "Bg", "relative_intensity": null, "raman_active": true, "kinetic_energy": "O 79%, Si 21%", "motion": "stretches Si–O"}, {"frequency_cm-1": 960, "symmetry": "Au (∥ b)", "relative_intensity": 3, "raman_active": false, "kinetic_energy": "O 78%, Si 22%", "motion": "stretches Si–O"}, {"frequency_cm-1": 961, "symmetry": "Bu (⊥ b)", "relative_intensity": 100, "raman_active": false, "kinetic_energy": "O 79%, Si 21%", "motion": "stretches Si–O"}, {"frequency_cm-1": 962, "symmetry": "Ag", "relative_intensity": null, "raman_active": true, "kinetic_energy": "O 79%, Si 21%", "motion": "stretches Si–O"}, {"frequency_cm-1": 962, "symmetry": "Bg", "relative_intensity": null, "raman_active": true, "kinetic_energy": "O 79%, Si 21%", "motion": "stretches Si–O"}, {"frequency_cm-1": 988, "symmetry": "Ag", "relative_intensity": null, "raman_active": true, "kinetic_energy": "O 94%", "motion": "stretches Si–O"}, {"frequency_cm-1": 990, "symmetry": "Bg", "relative_intensity": null, "raman_active": true, "kinetic_energy": "O 95%", "motion": "stretches Si–O"}, {"frequency_cm-1": 991, "symmetry": "Au (∥ b)", "relative_intensity": 47, "raman_active": false, "kinetic_energy": "O 76%, Si 24%", "motion": "stretches Si–O"}, {"frequency_cm-1": 1015, "symmetry": "Bu (⊥ b)", "relative_intensity": 23, "raman_active": false, "kinetic_energy": "O 81%, Si 19%", "motion": "stretches Si–O"}, {"frequency_cm-1": 1039, "symmetry": "Au (∥ b)", "relative_intensity": 8, "raman_active": false, "kinetic_energy": "O 77%, Si 23%", "motion": "stretches Si–O"}, {"frequency_cm-1": 1044, "symmetry": "Bu (⊥ b)", "relative_intensity": 22, "raman_active": false, "kinetic_energy": "O 66%, Si 34%", "motion": "stretches Si–O"}, {"frequency_cm-1": 1061, "symmetry": "Bu (⊥ b)", "relative_intensity": 45, "raman_active": false, "kinetic_energy": "O 69%, Si 31%", "motion": "stretches Si–O"}, {"frequency_cm-1": 1061, "symmetry": "Au (∥ b)", "relative_intensity": 0, "raman_active": false, "kinetic_energy": "O 67%, Si 33%", "motion": "stretches Si–O"}, {"frequency_cm-1": 1092, "symmetry": "Ag", "relative_intensity": null, "raman_active": true, "kinetic_energy": "O 60%, Si 40%", "motion": "stretches Si–O"}, {"frequency_cm-1": 1098, "symmetry": "Bg", "relative_intensity": null, "raman_active": true, "kinetic_energy": "O 58%, Si 42%", "motion": "stretches Si–O"}, {"frequency_cm-1": 1103, "symmetry": "Au (∥ b)", "relative_intensity": 44, "raman_active": false, "kinetic_energy": "O 59%, Si 41%", "motion": "stretches Si–O"}, {"frequency_cm-1": 1120, "symmetry": "Ag", "relative_intensity": null, "raman_active": true, "kinetic_energy": "O 57%, Si 43%", "motion": "stretches Si–O"}, {"frequency_cm-1": 1127, "symmetry": "Bu (⊥ b)", "relative_intensity": 3, "raman_active": false, "kinetic_energy": "O 59%, Si 41%", "motion": "stretches Si–O"}, {"frequency_cm-1": 1154, "symmetry": "Bg", "relative_intensity": null, "raman_active": true, "kinetic_energy": "O 59%, Si 41%", "motion": "stretches Si–O"}]}, "ground_state": {"method": "r²SCAN", "program": "dft", "energy_above_hull_meV_per_atom": 0, "magnetic_order": "none"}, "notes_on_the_results": {"notes": ["The Born charges, as means over directions and each element's atoms, are 1.20 for K, 1.07 for Na, 3.00 for Si and −1.65 for O. A line's dipole needn't follow from the mean Born charges, since their principal values run from −2.79 to −1.12 for O."]}, "run_times": {"this_property": ["r²SCAN DFPT Γ-point phonons, permittivity and Born charges with their ground state (36 atoms, 20 k-points, further k-points of its own for the field's response): 6 s on one H100 GPU."]}}